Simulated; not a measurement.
{"formula": "Rb2MnS3", "space_group": "Cmce", "property": "electric field gradients and quadrupole couplings", "method": {"name": "r²SCAN+rVV10", "program": "dft", "known_error": "In our tests on 74 crystals, none a known magnet or with a U, 83 quadrupole couplings lay typically 10% from the measured ones, but small ones can be far off, and in four salts with nearly degenerate d orbitals Fe's Mössbauer splittings were mostly 1.6 to 3 times too large."}, "notes": ["The gradients are for atoms at rest. Vzz is the tensor's principal value of largest size. A coupling is the size of eQVzz/h, for the isotope's tabulated quadrupole moment Q (Stone, IAEA, INDC(NDS)-0833, 2021). A site's number counts its element's sites in the structure's order.", "The gradients are those of the magnetic state, whose order, uneven filling of the orbitals or slight distortion can give a site a gradient or an asymmetry that the structure's symmetry forbids. Where it makes a site's atoms differ, the largest is given. An NQR line leaves out the hyperfine field of that order, which would split it.", "The remaining notes are on the crystal's structure and ground state.", "r²SCAN+rVV10 can choose the wrong magnetic order, or give one to a crystal that really has none."], "caution": "The crystal's structure or ground state is in some doubt; see the notes after the results.", "structure": {"cell": {"a": 6.869, "b": 13.058, "c": 15.683}, "sites": [["Rb", "8f", 0, 0.0695, 0.1531], ["Rb", "8f", 0, 0.1401, 0.5718], ["Mn", "8f", 0, 0.2571, 0.3341], ["S", "8e", 0.25, 0.2966, 0.25], ["S", "8f", 0, 0.0981, 0.3625], ["S", "8f", 0, 0.1535, 0.9473]], "relaxed_in": "r²SCAN+rVV10", "starting_structure": "a calculated one from the Alexandria database"}, "values": {"sites": {"Rb1": {"Vzz_1e21_V_per_m2": 3.41, "asymmetry": 0.7, "isotope": "87Rb", "quadrupole_coupling_size_MHz": 11.0, "highest_NQR_line_MHz": 5.94}, "Rb2": {"Vzz_1e21_V_per_m2": 3.64, "asymmetry": 0.43, "isotope": "87Rb", "quadrupole_coupling_size_MHz": 11.7, "highest_NQR_line_MHz": 6.05}, "Mn": {"Vzz_1e21_V_per_m2": 2.56, "asymmetry": 0.7, "Vzz_axis": "towards a neighbouring S", "isotope": "55Mn", "quadrupole_coupling_size_MHz": 20.5, "highest_NQR_line_MHz": 5.69}, "S1": {"Vzz_1e21_V_per_m2": 9.24, "asymmetry": 0.49, "isotope": "33S", "quadrupole_coupling_size_MHz": 15.5, "highest_NQR_line_MHz": 8.05}, "S2": {"Vzz_1e21_V_per_m2": 8.61, "asymmetry": 0.06, "isotope": "33S", "quadrupole_coupling_size_MHz": 14.4, "highest_NQR_line_MHz": 7.23}, "S3": {"Vzz_1e21_V_per_m2": 5.87, "asymmetry": 0.49, "isotope": "33S", "quadrupole_coupling_size_MHz": 9.85, "highest_NQR_line_MHz": 5.12}}}, "ground_state": {"method": "r²SCAN+rVV10", "program": "dft", "energy_above_hull_meV_per_atom": 78, "magnetic_order": "ferromagnetic"}, "notes_on_the_results": {"notes": ["By Löwdin's projections, Mn's d orbitals hold 5.50 electrons, and dxy + dx²−y² − (dxz + dyz)/2 − dz² is +0.08, with z along the axis of Vzz. These counts move charge from anions to cations, so they compare only between sites with like neighbours, and to about 0.03 electron. A positive imbalance makes Vzz more positive, but uneven p orbitals, which aren't counted, often outweigh it.", "The remaining notes are on the crystal's structure and ground state.", "Calculated moments can open a gap as narrow as this crystal's in one that is really a metal, as r²SCAN's do in TaSe₂, though a real gap may also be wider."]}, "run_times": {"this_property": ["r²SCAN+rVV10 single point with electric field gradients (24 atoms, 81 k-points, spin-polarised): 77 s on 16 vCPUs (Intel Xeon).", "r²SCAN+rVV10 single point (24 atoms, 81 k-points, spin-polarised): 90 s on 16 vCPUs (Intel Xeon).", "Together these used 45 vCPU-minutes."]}}